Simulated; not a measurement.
{"formula": "TiRu3Ga2", "space_group": "P4/mmm", "property": "optical response and colour of a metal", "method": {"name": "r²SCAN", "program": "dft", "known_error": "In our tests on 21 metals, its reflectance near 633 nm missed the measured one by 4 percentage points in the median, but by 19 to 28 in copper, TiN and AuAl₂, and in an earlier test by 38 in VN."}, "notes": ["The spectrum is that of independent particles, without local fields or spin–orbit coupling. The free electrons' damping isn't calculated, but taken as 0.1 eV. The transitions between bands are smeared by 0.1 eV, and their lifetimes, which would smooth peaks and dips, are left out.", "A reflectance is a flat surface's at normal incidence, and the colour is that of its mirror reflection in daylight. They and ε are means over polarisations. The film is free-standing and has that mean ε, and the sunlight is AM1.5G. The sphere is far smaller than the wavelength, and a value for a range is a mean over photon energy.", "The lowest plasmon is taken as the first energy at which ε₁ rises through zero with an ε₂ under 2, or under 5 if that zero is sharp. The strongest peak of energy loss can lie far higher. Over 8 eV ε₁ often grazes zero, so the plasmon can be many eV wide, and another zero could have counted. Its energy hasn't been tested against measurement."], "structure": {"cell": {"a": 3.043, "c": 8.937}, "sites": [["Ti", "1a", 0, 0, 0], ["Ru", "1d", 0.5, 0.5, 0.5], ["Ru", "2h", 0.5, 0.5, 0.169], ["Ga", "2g", 0, 0, 0.3351]], "relaxed_in": "r²SCAN", "starting_structure": "a calculated one from the Alexandria database"}, "values": {"unscreened_plasma_energy_of_free_electrons_eV": 5.68, "least_unscreened_plasma_energy_over_polarisations_eV": 5.07, "polarisation_of_plasmon_and_onset": "across c", "lowest_plasmon_eV": 19.41, "interband_onset_eV": null, "reflectance_percent": {"450 nm": 52, "550 nm": 48, "633 nm": 42, "650 nm": 42}, "permittivity_at_633_nm": {"ε1": 13, "ε2": 13}, "interband_ε2": {"0.5 eV": 27, "0.75 eV": 10, "1 eV": 7.1, "1.25 eV": 11, "1.5 eV": 10, "2 eV": 13, "3 eV": 27, "5 eV": 10}, "colour_CIELAB": {"L*": 75, "a*": -3, "b*": -5, "C*": 6}, "sunlight_absorbed_by_an_opaque_piece_percent": 46, "daylight_through_a_10_nm_film_percent": 22, "width_of_hyperbolic_range_eV": 0.0, "absorption_of_a_small_sphere_in_water_um2_per_um3": {"400 to 700 nm": 7.9, "700 to 1350 nm": 8.3}, "mean_interband_ε2_from_800_to_2500_nm": 11}, "ground_state": {"method": "r²SCAN", "program": "dft", "energy_above_hull_meV_per_atom": 34, "magnetic_order": "none"}, "notes_on_the_results": {"notes": ["The free electrons' plasma energy is 5.68 eV (6.0 across c and 5.1 along c). The plasmon is given for light polarised across c, where the crystal conducts best. That polarisation's ε₁ first rises through zero at 1.34 eV, but with an ε₂ of 7.0 that is too damped to count as a plasmon. The lowest zero that is sharp, or has little loss, is the plasmon at 19.41 eV.", "Up to 8 eV, the mean ε₂ of the transitions between bands has a local peak of 27 at 3.0 eV. For light polarised across c, the ε₂ of the transitions between bands is already over 1 at 0.3 eV, the lowest energy that is looked at, so no onset is given. A clear window, in which it stays under 1 just above the plasmon, is looked for only where the plasmon lies under 5 eV.", "At 633 nm, depending on the polarisation, it reflects 43% across c and 40% along c, a contrast of 3 points.", "Between 0.5 and 5 eV, a small sphere of it in water absorbs with its most prominent peak at 1.28 eV, where its cross-section for each volume is 14 μm² per μm³ and ε is −2.6 + 7.2i for the polarisation that absorbs most. By 5 eV that cross-section has risen further, to 53. The sphere's plasmon needs ε₁ near −3.5 and a small ε₂.", "From 3.52 eV to 4.20 eV, ε₁ is negative for one polarisation and positive for another, and that is the widest of several such stretches. But to count as hyperbolic it has to be larger in size than ε₂ in both, and no such range is 0.05 eV wide. Within that stretch it comes nearest at 3.80 eV, where ε is −4.6 + 20i across c and 3.4 + 16i along c."]}, "run_times": {"this_property": ["r²SCAN single point with independent-particle optics (6 atoms, 726 k-points, 363-point k-mesh for the optics, 91 bands, k·p interpolation between the k-points): 48 s on 4 vCPUs (AMD EPYC)."]}}